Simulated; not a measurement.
{"formula": "Ti3P2", "space_group": "Pnma", "property": "orbital make-up of the electronic states", "method": {"name": "r²SCAN, with Löwdin's projections of the states", "program": "our DFT code", "known_error": "In our tests on 61 crystals, our DFT code and VASP agreed within 0.05 eV on a centre and 1 point on a share nine times in ten, but another choice of orbitals often changes a share by 10 to 60% of itself, and typically moves a centre by 0.1 eV, or by 0.3 for an early metal's d and 0.7 for a metal's p."}, "notes": ["Our DFT code projects the states on free atoms' orbitals, made orthogonal by Löwdin's method, and our own script averages over energy, so counts and shares are approximate.", "A shell's centre is the mean energy of the middle 80% of its filled states, over all its element's atoms, and its marks are the means around their 10% and 90% points. Its count includes its share of the bonds, so a formally empty shell has one too.", "Energies are from the Fermi level, and states are counted down to −17 eV. A shell may have gaps between its marks, so its centre is a mean and needn't be a level. Weight in a distant band can pull a mark far out, and the centre too.", "Densities of states are of both spins, and are converged to about 5%, except beside narrow peaks and in dips. Those at the Fermi level are averaged over about 0.1 eV, so beside a steep edge they take in its tail.", "The rest of the states lies in shells that aren't named, such as most elements' outer s, or in no orbital, as between the atoms. Most metals' empty p shells aren't projected on, so their neighbours' counts and shares take in part of that weight."], "structure": {"cell": {"a": 9.599, "b": 3.454, "c": 9.11}, "sites": [["Ti", "4c", 0.0428, 0.25, 0.1256], ["Ti", "4c", 0.2179, 0.25, 0.7975], ["Ti", "4c", 0.373, 0.25, 0.0672], ["P", "4c", 0.3074, 0.25, 0.5009], ["P", "4c", 0.476, 0.25, 0.8215]], "relaxed_in": "r²SCAN", "starting_structure": "a calculated one from the Alexandria database"}, "values": {"filled_shells": {"Ti 3d": {"electrons_per_atom": 3.0, "centre_eV": -2.11, "lower_mark_eV": -6.0, "upper_mark_eV": -0.4}, "P 3p": {"electrons_per_atom": 3.9, "centre_eV": -4.1, "lower_mark_eV": -5.8, "upper_mark_eV": -2.6}}, "states_at_the_fermi_level_per_eV_per_atom": 0.51, "mean_states_per_eV_per_atom_in_ranges_from_the_fermi_level": {"−1.5 to 0 eV": 0.75, "−0.3 to 0 eV": 0.46, "0 to 0.3 eV": 0.56, "0 to 1.5 eV": 0.78}, "shares_at_the_fermi_level_percent": {"Ti 3d": 89, "P 3p": 5, "the rest": 6}, "states_at_the_fermi_level_per_eV_per_atom_of_its_element": {"Ti 3d": 0.76, "P 3p": 0.058}}, "ground_state": {"method": "r²SCAN", "program": "our DFT code", "energy_above_hull_meV_per_atom": 0, "magnetic_order": "none"}, "notes_on_the_results": {"notes": ["Within 1.5 eV of the Fermi level the density of states, per eV and atom and averaged over about 0.1 eV, is highest (1.20) at −1.05 eV. It stays above half of that from −1.48 to −0.53 eV. Within 1.5 eV of the Fermi level it is lowest (0.43) at −0.25 eV."]}, "run_times": {"this_property": ["Our DFT code, r²SCAN single point with density of states (20 atoms, 160 k-points, 1,064-point k-mesh for the density of states): 63 s on 16 vCPUs (AMD EPYC)."]}}